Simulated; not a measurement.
{"formula": "Rb2Cu2ZrTe4", "space_group": "C222", "property": "Bader charges", "method": {"name": "r²SCAN+rVV10, with Bader's analysis of the density", "program": "our DFT code", "known_error": "In our tests on over 100 crystals, our DFT code's and VASP's mean charges of an element differed by 0.01 e in the median, and by about 0.3 e at most, in perchlorates, where our DFT code's match a calculation with all the electrons."}, "notes": ["A Bader charge is not an oxidation state: in a salt it's usually smaller, and in an alloy it also counts how the atoms share the space.", "Our own script averages the atoms' charges, and gives any maximum of the density on a bond between two like atoms of a non-metal or metalloid to those atoms.", "The values leave out spin–orbit coupling.", "The remaining notes are on the crystal's structure and ground state.", "r²SCAN+rVV10 puts Cu's and Ag's filled d levels too high, so such a compound's gap is typically 0.6 to 1.1 eV too narrow, and can close."], "structure": {"cell": {"a": 6.181, "b": 14.718, "c": 6.178}, "sites": [["Rb", "4k", 0.25, 0.25, 0.2468], ["Cu", "2a", 0, 0, 0], ["Cu", "2c", 0.5, 0, 0.5], ["Zr", "2b", 0, 0.5, 0], ["Te", "8l", 0.2399, 0.1024, 0.7398]], "relaxed_in": "r²SCAN+rVV10", "starting_structure": "a calculated one, made by putting other elements into a structure from the Materials Project or the Crystallography Open Database and relaxing it with the learned potential PET-OMat"}, "values": {"mean_charges_e": {"Rb": 0.79, "Cu": 0.13, "Zr": 1.64, "Te": -0.87}, "mean_basin_volumes_Å3": {"Rb": 28.7, "Cu": 17.2, "Zr": 16.4, "Te": 43.2}}, "ground_state": {"method": "r²SCAN+rVV10", "program": "our DFT code", "energy_above_hull_meV_per_atom": 0, "magnetic_order": "none"}, "run_times": {"this_property": ["Our DFT code, r²SCAN+rVV10 single point with Bader charges (9 atoms, 144 k-points): 44 s on 4 vCPUs (AMD EPYC)."]}}